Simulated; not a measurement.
{"formula": "CdGa4Sb4Se", "space_group": "R3m", "property": "point defect", "of": {"defect": "Mn on Ga's site", "site": ["Ga", "3a", 0, 0, 0.3986]}, "method": {"name": "r²SCAN+rVV10 supercell at one k-point, searched from several starting structures in PBEsol, corrected for its size, and set against HSE06's band edges", "program": "VASP 6.6.1, with our DFT code for the band edges and the permittivity, and pydefect 0.10.1 for the correction", "known_error": "Twenty-nine levels of Ti to Cu, nearly all in tetrahedral semiconductors, were 0.2 eV from measured ones on average, but both in gaps of over 3.5 eV were 0.8 too high; formation energies were 0.5 eV off for Schottky and Frenkel pairs, nearly all in halides, and a like calculation of neutral oxygen vacancies was 0.8 eV off."}, "notes": ["Where Mn has a partly filled d or f shell, its levels are less sure, since r²SCAN misplaces such a shell.", "Only the nearest neighbours are listed, so longer bonds may be left out.", "The remaining notes are on the crystal's structure and ground state.", "The ground state's two gaps alone don't show whether spin–orbit coupling has inverted the bands.", "With spin–orbit coupling a gap in r²SCAN+rVV10 is usually too narrow, unless the bands are inverted, so it needn't be nearer the real one than the gap without."], "caution": "Some of these results are doubtful; see the notes after them.", "structure": {"cell": {"a": 4.312, "c": 53.007}, "sites": [["Cd", "3a", 0, 0, 0], ["Ga", "3a", 0, 0, 0.1981], ["Ga", "3a", 0, 0, 0.3986], ["Ga", "3a", 0, 0, 0.5979], ["Ga", "3a", 0, 0, 0.7982], ["Sb", "3a", 0, 0, 0.1481], ["Sb", "3a", 0, 0, 0.5479], ["Sb", "3a", 0, 0, 0.7481], ["Sb", "3a", 0, 0, 0.9478], ["Se", "3a", 0, 0, 0.3526]], "relaxed_in": "r²SCAN+rVV10", "starting_structure": "a calculated one, made by putting other elements into a structure from the Materials Project or the Crystallography Open Database and relaxing it with the learned potential PET-OMat"}, "values": {"host_band_gap_eV": 0.8, "stable_charges": [0, -1], "further_charges_may_be_stable": true, "transition_levels": [{"charges": "0/-1", "above_valence_band_eV": null, "below_conduction_band_eV": null}], "formation_energy_with_fermi_level_at_valence_band_top_eV": {"0": null, "-1": 0.83}, "formation_energy_with_fermi_level_in_mid_gap_eV": 0.43, "growth_for_these_energies": {"favours_the_defect": "most", "chemical_potentials_from_elements_at_0_K_eV": {"Mn": -0.57, "Ga": -0.41}, "in_equilibrium_with": ["the phases into which the crystal would decompose, in its place", "solid CdSe from the Materials Project", "solid GaSb from the Materials Project", "solid CdSb from the Materials Project", "solid MnSe from the Materials Project"]}, "unpaired_electrons": {"-1": 5}}, "ground_state": {"method": "r²SCAN+rVV10", "program": "our DFT code", "energy_above_hull_meV_per_atom": 7, "magnetic_order": "none"}, "notes_on_the_results": {"notes": ["Charges from +4 to −2 were calculated, in a supercell of 70 atoms whose images lie 11.4 Å apart. There, at one mean-value k-point, away from Γ, VASP relaxed 36 defect structures with PBEsol, and then, with r²SCAN+rVV10, the best at each charge that the defect held. A relaxation stops, often at its first step in the second functional, once it is predicted to gain under 4 meV more in the first or 8 meV in the second, and that gain is counted. One that runs out of steps may have up to 50 meV left. The size correction (after Kumagai and Oba) uses a static permittivity of 13.3, from our DFT code's perturbation theory with r²SCAN. That functional gives this crystal a direct gap of only 0.47 eV, so the permittivity is a rough one, from a coarse k-mesh that avoids the points of high symmetry. Of three sites it is on the one that is lowest at a charge of +4, by 0.44 and 0.46 eV in PBEsol. Its other charges were started only there, and on another site its levels may differ. Of the four sites that Ga has, only three were calculated.", "Aligned by the mean electrostatic potential, HSE06's valence-band top lies 0.13 eV below r²SCAN+rVV10's, and its conduction-band bottom 0.22 eV above r²SCAN+rVV10's, whose gap is 0.44 eV with the supercell's settings. These values leave out spin–orbit coupling, which narrows the ground state's gap by 0.21 eV. Unless it is said below, a deep level stays put while those edges move, so its depth changes by that edge's shift.", "The level (0/−1) isn't given: a further hole may well be held like the one before it, but this method can't show how deeply. It isn't known whether the defect can turn positive.", "At a charge of −1, with five unpaired electrons and 95% of the atoms' spin on one Mn, it has 1 Se at 2.44 Å and 3 Sb at 2.68 Å, where Ga had 1 Se at 2.44 Å and 3 Sb at 2.63 Å.", "These energies put the crystal 7 meV per atom above its competing phases of other formulas, which is within the functional's error, so it is taken as level with them, which narrows the chemical potentials' range or fixes them.", "These further numbers aren't settled. By r²SCAN+rVV10's own states, at 0, −1 and −2, (0/−1) lies 0.03 eV inside the valence band. A carrier in a wide orbital is counted from its band edge there, and moves with it from r²SCAN to HSE06. The energy of so spread a hole depends on the cell. At its one k-point, the perfect crystal's highest filled level lies 0.28 eV below the valence-band top.", "These numbers aren't settled, and are only for information. With the Fermi level at the valence-band top, the formation energy came out at 0.81 eV or less at a charge of 0. A bound isn't a run's energy, but that of the next charge with a weakly bound carrier added.", "Elemental Mn is taken as antiferromagnetic, body-centred cubic δ-Mn. That came out below α-Mn, the real form at room temperature, in the collinear magnetic orders that we calculated.", "The remaining notes are on the crystal's structure and ground state.", "In r²SCAN+rVV10, a gap as narrow as this crystal's is often half the real one, or less."]}, "run_times": {"this_property": ["Our DFT code, r²SCAN single point, 2 runs (10 atoms): 5 s (49 k-points) and 10 s (169 k-points) on 4 vCPUs (AMD EPYC 9R45).", "Our DFT code, r²SCAN single point with band energies, 2 runs (10 atoms, 100 k-points): 11 s (bands at 20 k-points) and 19 s (bands at 55 k-points) on 4 vCPUs.", "Our DFT code, HSE06 single point with band energies (10 atoms, 64 k-points, bands at 3 k-points): 2.7 min on 16 vCPUs (AMD EPYC).", "Our DFT code, r²SCAN single point with band energies (10 atoms, 100 k-points, bands at 4 k-points): 11 s on 4 vCPUs (AMD EPYC).", "Our DFT code, r²SCAN DFPT permittivity and Born charges with their ground state (10 atoms, 25 k-points): 5.5 min on 4 vCPUs (AMD EPYC).", "Our DFT code, r²SCAN DFPT Γ-point phonons with their ground state (10 atoms, 25 k-points): 6.0 min on 16 vCPUs (AMD EPYC).", "pydefect, finite-size charge corrections, 31 runs: 2 to 4 s each on 4 vCPUs, summing to 74 s.", "Its runs, timed or not, include those on the perfect crystal, and any on an element, but not those behind its hull of competing phases."]}}